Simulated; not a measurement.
{"formula": "SrMn2(PO4)2", "space_group": "R-3", "property": "altermagnetism and spin splitting", "method": {"name": "r²SCAN+U (U = 1.7 eV on Mn)", "program": "dft", "known_error": "Its classing of a given order agreed with a second analysis for all 137 antiferromagnets in our tests, so it is as sure as the calculated order and structure."}, "notes": ["The remaining notes are on the crystal's structure and ground state.", "In our tests on oxides of divalent Mn or Ni, the gap in r²SCAN with a U was mostly too narrow, by up to 1.8 eV.", "r²SCAN+U can choose the wrong magnetic order, or give one to a crystal that really has none."], "caution": "The crystal's structure or ground state is in some doubt; see the notes after the results.", "structure": {"cell": {"a": 4.964, "c": 21.474}, "sites": [["Sr", "3a", 0, 0, 0], ["Mn", "6c", 0, 0, 0.1782], ["P", "6c", 0, 0, 0.4164], ["O", "6c", 0, 0, 0.3463], ["O", "18f", 0.0233, 0.3884, 0.2255]], "relaxed_in": "r²SCAN+U (U = 1.7 eV on Mn)", "starting_structure": "a calculated one from the Open Quantum Materials Database"}, "values": {"is_altermagnet": false, "largest_spin_moment_within_a_sphere_μB": 4.21}, "ground_state": {"method": "r²SCAN+U", "program": "dft", "energy_above_hull_meV_per_atom": 36, "magnetic_order": "antiferromagnetic"}, "notes_on_the_results": {"notes": ["In the calculated order, spins are opposed in all of the Mn–Mn pairs at 2.91 Å. The real crystal's pattern can be another.", "It isn't an altermagnet, since an inversion takes one spin's atoms to the other's, which makes the two spins' bands the same at every k-point. None of the orders that were searched is one.", "The remaining notes are on the crystal's structure and ground state.", "The crystal lies 36 meV per atom above another structure of this formula, one from the Materials Project in space group P-1."]}}